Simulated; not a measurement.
{"formula": "Rb2SrHgCl6", "space_group": "P2_1/c", "property": "orbital make-up of the electronic states", "method": {"name": "r²SCAN+rVV10, with Löwdin's projections of the states", "program": "our DFT code", "known_error": "In our tests on 61 crystals, our DFT code and VASP agreed within 0.05 eV on a centre and 1 point on a share nine times in ten, but another choice of orbitals often changes a share by 10 to 60% of itself, and typically moves a centre by 0.1 eV, or by 0.3 for an early metal's d and 0.7 for a metal's p."}, "notes": ["Our DFT code projects the states on free atoms' orbitals, made orthogonal by Löwdin's method, and our own script averages over energy, so counts and shares are approximate.", "A shell's centre is the mean energy of the middle 80% of its filled states, over all its element's atoms, and its marks are the means around their 10% and 90% points. Its count includes its share of the bonds, so a formally empty shell has one too.", "Energies are from the valence-band top, and states are counted down to −17 eV. A shell may have gaps between its marks, so its centre is a mean and needn't be a level. Weight in a distant band can pull a mark far out, and the centre too.", "The shares of the highest filled and the lowest empty state are means over any states that are degenerate with them. Those within 0.3 eV can differ, since a flatter band nearby can outweigh that state.", "The empty d shell of Sr is projected on for the shares, and not for the counts.", "The d shell of Sr is wide enough to take in part of the neighbours' states, so its weight in the filled states can be too high.", "These states are calculated without spin–orbit coupling, which would split Hg 5d and Rb 4p.", "The remaining notes are on the crystal's structure and ground state.", "The gap of a halide in r²SCAN+rVV10 is typically 25 to 35% too narrow, by our tests."], "caution": "Some of these results are doubtful; see the notes after them.", "values": {"filled_shells": {"Rb 4p": {"electrons_per_atom": 6.0, "centre_eV": -8.48, "lower_mark_eV": -8.5, "upper_mark_eV": -8.4}, "Hg 5d": {"electrons_per_atom": 10.0, "centre_eV": -4.81, "lower_mark_eV": -5.1, "upper_mark_eV": -3.0}, "Cl 3p": {"electrons_per_atom": 5.7, "centre_eV": -1.09, "lower_mark_eV": -2.6, "upper_mark_eV": -0.4}}, "shares_within_0.3_eV_of_the_valence_band_top_percent": {"Cl 3p": 84, "Hg 5d": 13, "Sr 4d": 2, "the rest": 2}, "shares_within_0.3_eV_of_the_conduction_band_bottom_percent": {"Cl 3p": 27, "Sr 4d": 7, "the rest": 67}, "shares_of_the_highest_filled_state_percent": {"Cl 3p": 85, "Hg 5d": 13, "the rest": 2}, "shares_of_the_lowest_empty_state_percent": {"Cl 3p": 22, "the rest": 78}}, "structure": {"cell": {"a": 7.348, "b": 7.744, "c": 12.865, "beta": 124.22}, "sites": [["Rb", "4e", 0.2753, 0.0719, 0.7515], ["Sr", "2a", 0, 0, 0], ["Hg", "2d", 0.5, 0, 0.5], ["Cl", "4e", 0.171, 0.0175, 0.2603], ["Cl", "4e", 0.2459, 0.6904, 0.0443], ["Cl", "4e", 0.3608, 0.2052, 0.046]], "relaxed_in": "r²SCAN+rVV10", "starting_structure": "a calculated one from the Alexandria database"}, "ground_state": {"method": "r²SCAN+rVV10", "program": "our DFT code", "energy_above_hull_meV_per_atom": 42, "magnetic_order": "none"}, "notes_on_the_results": {"notes": ["The highest energy at which Rb 4p holds most of the states is −8.40 eV, and the next band begins 3.20 eV above that.", "The rest of the states lies in shells that aren't named, such as most elements' outer s, or in no orbital, as between the atoms. At the conduction-band bottom it is so large that the named shells are a poor description. Most metals' empty p shells aren't projected on, so their neighbours' counts and shares take in part of that weight."]}, "run_times": {"this_property": ["Our DFT code, r²SCAN+rVV10 single point with density of states, 2 runs (20 atoms, 48 k-points, 336-point k-mesh for the density of states): 73 to 98 s each on 16 vCPUs (Intel Xeon).", "Of these, the runs added for the analysis of the shells (methods run: r²SCAN+rVV10) used 19 vCPU-minutes.", "Of these, the runs added for the analysis of the band edges (methods run: r²SCAN+rVV10) used 26 vCPU-minutes.", "A calculation may also rest on runs that weren't added for it."]}}